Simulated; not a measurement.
{"formula": "YSc12In3", "space_group": "P4/mmm", "property": "relaxed structure and formation energy", "method": {"name": "r²SCAN", "program": "dft", "known_error": "On alloys and other crystals with few anions or none in our tests, it missed measured formation enthalpies by 0.05 eV per atom and volumes by 1.5% on average. Its competing phases and elements may have used any of our builds. Put on one zero, their energies agreed within 0.13 meV per atom in nine of ten, but about one magnetic run in fifty ended in another state."}, "notes": ["A learned potential took the relaxation's first steps, and DFT finished it. No distortion of lower symmetry was looked for, except any that an order of spins or orbitals brings, so the crystal may be unstable against one.", "The hull is built from a list of measured and predicted phases of these elements, in the same method. Most of those were relaxed by a learned potential and then loosely by DFT, which in a few left the potential's cell as it was.", "In our tests the cohesive energies of 22 transition metals missed by 0.4 eV per atom on average, and a compound carries its elements' errors in proportion.", "The states at the Fermi level are averaged over about 0.1 eV.", "A label such as Sc1 counts that element's sites, in the structure's order.", "The formation energy is relative to hcp Y (ferromagnetic in r²SCAN, unlike the real metal; the moments lower that metal by about 40 meV per Y atom), hcp Sc (ferromagnetic in r²SCAN, unlike the real metal; the moments lower that metal by about 40 meV per Sc atom) and tetragonal In.", "Our list of phases has no other structure of this formula, so none was compared.", "r²SCAN can give a metal moments that are too large, or that the real one lacks, and can choose the wrong order."], "caution": "Some of these results are doubtful; see the notes after them.", "values": {"formation_energy_eV_per_atom": -0.232, "energy_above_hull_meV_per_atom": 54, "cohesive_energy_eV_per_atom": 3.96, "band_gap_eV": 0.0, "states_at_fermi_level_per_eV_per_atom": 0.75, "unenhanced_sommerfeld_coefficient_mJ_per_K2_per_mol_of_atoms": 1.78, "density_g_per_cm3": 4.18, "volume_Å3_per_atom": 24.16, "magnetic_order": "antiferromagnetic", "kind_of_order_is_decided_in_this_method": false, "net_moment_μB_per_formula_unit": 0.0, "dimensions_of_bonding": 3, "is_polar": false, "nearest_neighbours_Å": {"Sc–Sc": 3.17, "Sc–In": 3.2, "Y–Sc": 3.25}, "neighbours": {"Y": "12 Sc (4 at 3.25 and 8 at 3.35 Å) [cuboctahedron]", "Sc1": "4 Y at 3.25 Å and 8 Sc at 3.35 Å [cuboctahedron]", "Sc2, Sc3 and Sc5": "8 Sc at 3.17 to 3.25 Å and 4 In at 3.20 to 3.25 Å [cuboctahedron]", "Sc4": "2 In at 3.21 Å, 8 Sc (2 at 3.24, 4 at 3.25 and 2 at 3.35 Å) and 2 Y at 3.35 Å [cuboctahedron]", "In1 and In2": "12 Sc at 3.20 to 3.25 Å [cuboctahedron]"}, "lowest_mixture_of_other_formulas": [{"formula": "Sc3In", "space_group": "P6_3/mmc", "share_of_atoms": 0.75, "formation_energy_eV_per_atom": -0.382, "structure_is_from": "the Materials Project"}, {"formula": "Sc", "share_of_atoms": 0.188}, {"formula": "Y", "share_of_atoms": 0.062}], "energy_above_that_mixture_meV_per_atom": 54}, "structure": {"cell": {"a": 4.6, "c": 18.265}, "sites": [["Y", "1a", 0, 0, 0], ["Sc", "1c", 0.5, 0.5, 0], ["Sc", "1d", 0.5, 0.5, 0.5], ["Sc", "2h", 0.5, 0.5, 0.2585], ["Sc", "4i", 0, 0.5, 0.1332], ["Sc", "4i", 0, 0.5, 0.378], ["In", "1b", 0, 0, 0.5], ["In", "2g", 0, 0, 0.2556]], "relaxed_in": "r²SCAN", "before_relaxation": {"source": "a calculated one from the Alexandria database", "space_group": "P4/mmm", "cell": {"a": 4.543, "c": 18.545}, "sites": [["Y", "1a", 0, 0, 0], ["Sc", "1c", 0.5, 0.5, 0], ["Sc", "1d", 0.5, 0.5, 0.5], ["Sc", "2h", 0.5, 0.5, 0.2581], ["Sc", "4i", 0, 0.5, 0.1337], ["Sc", "4i", 0, 0.5, 0.3783], ["In", "1b", 0, 0, 0.5], ["In", "2g", 0, 0, 0.2568]]}}, "notes_on_the_results": {"notes": ["The magnetic order is undecided, since the lowest states are too close to rank with confidence."]}, "run_times": {"relaxation_and_ground_state": ["The learned potential PET-MAD, first guess at the structure, which DFT may not use (16 atoms): 13 s on 4 vCPUs (AMD EPYC).", "r²SCAN single point, 25 runs (16 atoms): from 16 s (98 k-points, light settings) to 77 s (98 k-points, spin-polarised, light settings) on 4 vCPUs (AMD EPYC), summing to 22 min.", "r²SCAN single point, 57 runs (spin-polarised): from 15 s (16 atoms, 128 k-points, light settings) to 2.1 min (32 atoms, 49 k-points, light settings) on 16 vCPUs (AMD EPYC), summing to 32 min.", "r²SCAN relaxation, 3 runs (spin-polarised): from 25 s (16 atoms, 98 k-points, 4 steps) to 6.5 min (32 atoms, 288 k-points, 9 steps) on 16 vCPUs (AMD EPYC), summing to 7.4 min.", "r²SCAN single point with band energies (32 atoms, 288 k-points, bands at 62 k-points, spin-polarised): 3.3 min on 16 vCPUs (AMD EPYC).", "Together these used 13 vCPU-hours."]}}